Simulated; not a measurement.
{"series": "Core levels after adsorption of CF on the close-packed faces of bare metals", "what_changes": "the metal", "about": "These values are gathered from the members' own records, and the series may have further members that aren't given here. A pair of members is compared in the methods that have both. The methods disagree on it if two put it in opposite orders, each by more than any stated margin, and it's otherwise too close to tell if one is within that margin. Signs are counted likewise. A percentage is null where the mean size is within the margin. Agreement between methods doesn't show that they're right.", "quantities": [{"quantity": "C 1s binding energy from the Fermi level, in eV", "methods_and_checks": ["Plane-wave PAW DFT in VASP 6.6.1, as the difference of total energies with and without a core hole, corrected on a surface for the hole's periodic images. Each functional takes the same structure, which r²SCAN+rVV10 in our DFT code relaxed, mostly from a learned potential's proposal. Each element's binding energies are tied to one measured line, so the functionals' agreement on their size shows little, and it's their changes between members that test them. The runs have a frozen core, and on our test molecules r²SCAN's 2p shifts of Al, Si, P and S were on average 6 to 7% larger than all-electron PySCF's, by up to 0.6 eV, and some metals' were off by as large a share or more. A small shift whose initial- and final-state parts nearly cancel can be off by a larger one. A member with unlike atoms of an element gives the sort that its note names. Unless the quantity names an element, that atom can be of another element from one member to the next, as the one that binds comes first. Outside metals each face has its own zero, its vacuum level, so a change of binding energy between faces includes that of their potentials, and spectra wouldn't show it as it stands. Members can differ in their site and coverage, and their own records have the known errors."], "members": [{"member": "bare Cu(111)", "note": "1s of C in CF, bonded to F, and to 3 Cu of the surface; its sort is unchecked against measurements", "r²SCAN": 284.58, "RPBE": 284.64, "PBEsol": 284.9}, {"member": "bare Ru(0001)", "note": "1s of C in CF, bonded to F, and to 3 Ru of the surface; its sort is unchecked against measurements", "r²SCAN": 284.84, "RPBE": 284.88, "PBEsol": 285.09}, {"member": "bare Rh(111)", "note": "1s of C in CF, bonded to F, and to 3 Rh of the surface; its sort is unchecked against measurements", "r²SCAN": 285.4, "RPBE": 285.43, "PBEsol": 285.63}, {"member": "bare Ir(111)", "note": "1s of C in CF, bonded to F, and to 3 Ir of the surface; its sort is unchecked against measurements", "r²SCAN": 285.66, "RPBE": 285.67, "PBEsol": 285.87}], "agreement": {"margin": 0.1, "all methods": {"on_each_member's_sign": {"agree": 4, "disagree": 0}, "on_each_pair's_order": {"agree": 6, "disagree": 0}}, "RPBE against r²SCAN": {"on_each_member's_sign": {"agree": 4, "disagree": 0}, "on_each_pair's_order": {"agree": 6, "disagree": 0}, "mean_difference": 0.035, "mean_absolute_difference_as_percent_of_the_mean_size": 0.0, "mean_absolute_difference_in_changes_between_members_as_percent_of_their_mean_size": 4.2}, "PBEsol against r²SCAN": {"on_each_member's_sign": {"agree": 4, "disagree": 0}, "on_each_pair's_order": {"agree": 6, "disagree": 0}, "mean_difference": 0.252, "mean_absolute_difference_as_percent_of_the_mean_size": 0.1, "mean_absolute_difference_in_changes_between_members_as_percent_of_their_mean_size": 9.2}}}, {"quantity": "F 1s binding energy from the Fermi level, in eV", "methods_and_checks": ["Plane-wave PAW DFT in VASP 6.6.1, as the difference of total energies with and without a core hole, corrected on a surface for the hole's periodic images. Each functional takes the same structure, which r²SCAN+rVV10 in our DFT code relaxed, mostly from a learned potential's proposal. Each element's binding energies are tied to one measured line, so the functionals' agreement on their size shows little, and it's their changes between members that test them. The runs have a frozen core, and on our test molecules r²SCAN's 2p shifts of Al, Si, P and S were on average 6 to 7% larger than all-electron PySCF's, by up to 0.6 eV, and some metals' were off by as large a share or more. A small shift whose initial- and final-state parts nearly cancel can be off by a larger one. A member with unlike atoms of an element gives the sort that its note names. Unless the quantity names an element, that atom can be of another element from one member to the next, as the one that binds comes first. Outside metals each face has its own zero, its vacuum level, so a change of binding energy between faces includes that of their potentials, and spectra wouldn't show it as it stands. Members can differ in their site and coverage, and their own records have the known errors."], "members": [{"member": "bare Cu(111)", "note": "1s of F in CF, bonded to C; its sort is unchecked against measurements", "r²SCAN": 685.89, "RPBE": 685.97, "PBEsol": 686.02}, {"member": "bare Ru(0001)", "note": "1s of F in CF, bonded to C; its sort is unchecked against measurements", "r²SCAN": 685.41, "RPBE": 685.45, "PBEsol": 685.47}, {"member": "bare Rh(111)", "note": "1s of F in CF, bonded to C; its sort is unchecked against measurements", "r²SCAN": 685.76, "RPBE": 685.8, "PBEsol": 685.81}, {"member": "bare Ir(111)", "note": "1s of F in CF, bonded to C; its sort is unchecked against measurements", "r²SCAN": 685.67, "RPBE": 685.72, "PBEsol": 685.76}], "agreement": {"margin": 0.1, "all methods": {"on_each_member's_sign": {"agree": 4, "disagree": 0}, "on_each_pair's_order": {"agree": 5, "disagree": 0, "too_close_to_tell": 1}}, "RPBE against r²SCAN": {"on_each_member's_sign": {"agree": 4, "disagree": 0}, "on_each_pair's_order": {"agree": 5, "disagree": 0, "too_close_to_tell": 1}, "mean_difference": 0.0525, "mean_absolute_difference_as_percent_of_the_mean_size": 0.0, "mean_absolute_difference_in_changes_between_members_as_percent_of_their_mean_size": 8.5}, "PBEsol against r²SCAN": {"on_each_member's_sign": {"agree": 4, "disagree": 0}, "on_each_pair's_order": {"agree": 5, "disagree": 0, "too_close_to_tell": 1}, "mean_difference": 0.0825, "mean_absolute_difference_as_percent_of_the_mean_size": 0.0, "mean_absolute_difference_in_changes_between_members_as_percent_of_their_mean_size": 17.6}}}, {"quantity": "shift from the substrate's own line, of a surface atom that the species has changed, in eV", "methods_and_checks": ["Plane-wave PAW DFT in VASP 6.6.1, as the difference of total energies with and without a core hole, corrected on a surface for the hole's periodic images. Each functional takes the same structure, which r²SCAN+rVV10 in our DFT code relaxed, mostly from a learned potential's proposal. Each element's binding energies are tied to one measured line, so the functionals' agreement on their size shows little, and it's their changes between members that test them. The runs have a frozen core, and on our test molecules r²SCAN's 2p shifts of Al, Si, P and S were on average 6 to 7% larger than all-electron PySCF's, by up to 0.6 eV, and some metals' were off by as large a share or more. A small shift whose initial- and final-state parts nearly cancel can be off by a larger one. A member with unlike atoms of an element gives the sort that its note names. Unless the quantity names an element, that atom can be of another element from one member to the next, as the one that binds comes first. Outside metals each face has its own zero, its vacuum level, so a change of binding energy between faces includes that of their potentials, and spectra wouldn't show it as it stands. Members can differ in their site and coverage, and their own records have the known errors."], "members": [{"member": "bare Cu(111)", "note": "2p3/2 of surface Cu bonded to 9 Cu, and to C of the species; its sort is unchecked against measurements", "r²SCAN": 0.18, "RPBE": 0.19, "PBEsol": 0.2}, {"member": "bare Ru(0001)", "note": "3d5/2 of surface Ru bonded to 9 Ru, and to C of the species; its sort is unchecked against measurements", "r²SCAN": -0.26, "RPBE": -0.26, "PBEsol": -0.26}, {"member": "bare Rh(111)", "note": "3d5/2 of surface Rh bonded to 9 Rh, and to C of the species; its sort is unchecked against measurements", "r²SCAN": -0.14, "RPBE": -0.16, "PBEsol": -0.18}, {"member": "bare Ir(111)", "note": "4f7/2 of surface Ir bonded to 9 Ir, and to C of the species; its sort is unchecked against measurements", "r²SCAN": -0.26, "RPBE": -0.26, "PBEsol": -0.26}], "agreement": {"margin": 0.1, "all methods": {"on_each_member's_sign": {"agree": 4, "disagree": 0}, "on_each_pair's_order": {"agree": 3, "disagree": 0, "too_close_to_tell": 3}}, "RPBE against r²SCAN": {"on_each_member's_sign": {"agree": 4, "disagree": 0}, "on_each_pair's_order": {"agree": 3, "disagree": 0, "too_close_to_tell": 3}, "mean_difference": -0.0025, "mean_absolute_difference_as_percent_of_the_mean_size": 3.6, "mean_absolute_difference_in_changes_between_members_as_percent_of_their_mean_size": 6.2}, "PBEsol against r²SCAN": {"on_each_member's_sign": {"agree": 4, "disagree": 0}, "on_each_pair's_order": {"agree": 3, "disagree": 0, "too_close_to_tell": 3}, "mean_difference": -0.005, "mean_absolute_difference_as_percent_of_the_mean_size": 7.1, "mean_absolute_difference_in_changes_between_members_as_percent_of_their_mean_size": 12.5}}}]}